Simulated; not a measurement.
{"formula": "RbTlGeOSe2", "space_group": "C2/m", "property": "effective masses", "method": {"name": "r²SCAN+rVV10 without spin–orbit coupling or phonons, as the bare bands' conductivity masses, averaged over each edge's carriers at 300 K", "program": "The DFT code and BoltzTraP2 26.3.1", "known_error": "In our tests against HSE06 with spin–orbit coupling, r²SCAN's mean masses were 8% off for the electrons of 12 semiconductors and 13% off for the holes of nine, which were mostly too light."}, "notes": ["A carrier's mass is the harmonic mean over directions.", "The distance to the next band is the least at one k-point, among the states within 0.1 eV of the edge.", "Spin–orbit coupling on its heavy atoms can change the masses markedly.", "Coordinates of k are in the reciprocal axes of the conventional cell.", "The remaining notes are on the crystal's structure and ground state.", "The gap in r²SCAN+rVV10 is typically 20 to 30% too narrow, by our tests."], "caution": "Some of these results are doubtful; see the notes after them.", "values": {"electron_mass_mₑ": 0.92, "electron_masses_by_direction_mₑ": {"at 15° from a": 0.51, "at 15° from the normal to the ab plane": 0.98, "along b": 3.8}, "electron_density_of_states_mass_mₑ": 2.1, "effective_density_of_conduction_states_at_300_K_per_cm3": 7.4e+19, "conduction_bottom_at": "near k = (0, 0.67, 0)", "distance_to_the_next_conduction_band_eV": 0.6, "hole_mass_mₑ": 0.7, "hole_masses_by_direction_mₑ": {"along b": 0.24, "at 5° from [10−1]": 7.3, "at 15° from [101]": 12}, "hole_density_of_states_mass_mₑ": 4.0, "effective_density_of_valence_states_at_300_K_per_cm3": 2e+20, "valence_top_at": "near k = (0.22, 0.52, −0.39)", "distance_to_the_next_valence_band_eV": 0.01}, "structure": {"cell": {"a": 13.086, "b": 6.61, "c": 9.914, "beta": 129.23}, "sites": [["Rb", "4i", 0.2147, 0, 0.1137], ["Tl", "4i", 0.1061, 0, 0.3816], ["Ge", "4i", 0.4021, 0, 0.8295], ["O", "4g", 0, 0.3075, 0], ["Se", "4i", 0.1904, 0, 0.7376], ["Se", "4i", 0.426, 0, 0.6199]], "relaxed_in": "r²SCAN+rVV10", "starting_structure": "a calculated one from the Open Quantum Materials Database"}, "ground_state": {"method": "r²SCAN+rVV10", "program": "dft", "energy_above_hull_meV_per_atom": 29, "magnetic_order": "none"}, "notes_on_the_results": {"notes": ["The valence band comes within 0.02 eV of its top at a point near k = (0.19, 0.52, −0.36) too.", "HSE06 puts the valence top at zone-boundary point k = (0.5, 0.5, −0.5), so the holes' masses may differ from these.", "A check of the slopes at some points suggests that the interpolation makes the holes about 8% too heavy.", "The remaining notes are on the crystal's structure and ground state.", "The crystal's relaxation began in space group P-1 with 12 atoms in the primitive cell, and ended within 0.03 Å of the higher symmetry of space group C2/m."]}, "run_times": {"this_property": ["r²SCAN+rVV10 single point with band energies, 5 runs (12 atoms, 40 k-points): from 14 s (bands at 270 k-points) to 32 s (bands at 320 k-points) on 16 vCPUs, summing to 99 s.", "r²SCAN+rVV10 single point with band energies (12 atoms, 40 k-points, bands at 2 k-points): 12 s on 4 vCPUs (AMD EPYC).", "BoltzTraP2, band interpolation and Boltzmann transport (12 atoms, 4 bands, 612 irreducible k-points): 7 s on 4 vCPUs (Intel Xeon).", "Together these used 28 vCPU-minutes."]}}